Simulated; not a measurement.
{"formula": "CsInNpCl6", "space_group": "P312", "property": "magnetic ordering temperature, exchange couplings and magnons", "method": {"name": "r²SCAN+U (U = 1 eV on Np) fit to collinear orders' energies, with a classical Monte Carlo", "program": "The DFT code and UppASD 6.0.2", "known_error": "Our tests had too few crystals with such spins to give its error."}, "notes": ["These values belong to the calculated collinear order, which may well not be the real one, and another order would have others.", "The couplings are from the energies of collinear orders, with the relaxed crystal held. 10 runs were made, in cells of up to 36 atoms. The k-meshes have 9 to 18 points.", "The remaining notes are on the crystal's structure and ground state.", "The ground state's moments on neptunium are the spins alone, without the orbital moments that spin–orbit coupling brings. The real moments on neptunium, and their order, may be quite different, or they may vanish.", "r²SCAN+U can choose the wrong magnetic order, or give one to a crystal that really has none."], "caution": "Some of these results are doubtful; see the notes after them.", "structure": {"cell": {"a": 7.794, "c": 6.885}, "sites": [["Cs", "1a", 0, 0, 0], ["In", "1d", "1/3", "2/3", 0.5], ["Np", "1f", "2/3", "1/3", 0.5], ["Cl", "6l", 0.397, 0.0495, 0.7162]], "relaxed_in": "r²SCAN+U (U = 1 eV on Np)", "starting_structure": "a calculated one from the Alexandria database"}, "values": {"curie_temperature_K": null}, "ground_state": {"method": "r²SCAN+U", "program": "dft", "energy_above_hull_meV_per_atom": 131, "magnetic_order": "ferromagnetic", "kind_of_order_is_decided_in_this_method": false}, "notes_on_the_results": {"notes": ["Because of the f moments of Np, none of the figures below is given as a value.", "They are fitted to E = −Σ J e·e over pairs of unit vectors, so a positive J favours parallel spins. There are 2 couplings, out to 7.8 Å, which take in those of longer bonds. The fit misses the energies by 0.00 meV per spin, where those energies span 0.02 meV per spin. The spins are Np 3.0 μB, by the orders' net moments. Spin–orbit coupling is left out, and the functional describes the f moments of Np badly, so what follows may be far from the truth.", "No coupling reaches 0.01 meV, so its spins are as good as free, and there are no values.", "The remaining notes are on the crystal's structure and ground state.", "The magnetic order is undecided, since the lowest states are too close to rank with confidence.", "The gap depends on the order: in r²SCAN+U and on the same k-points, another state, with opposed spins and no net moment, has a gap that is 0.08 eV wider."]}, "run_times": {"this_property": ["r²SCAN+U single point, 6 runs (18 atoms, 18 k-points, spin-polarised): 94 s to 2.2 min each on 4 vCPUs (Intel Xeon), summing to 11 min.", "r²SCAN+U single point, 4 runs (36 atoms, 9 k-points, spin-polarised): 65 s to 3.1 min each on 16 vCPUs (Intel Xeon), summing to 7.4 min.", "Together these used 2.7 vCPU-hours."]}}